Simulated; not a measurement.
{"step": "Ti(N(CH3)2)Cl2* → TiCl2* + N(CH3)2*", "face": "C49-TiSi₂(021)", "about": "Part of a network of reactions for the thermal atomic layer deposition of TiSi2 on itself. The slab was cut from the crystal at rev-vdW-DF2's lattice (a = 3.537, b = 13.585, c = 3.572 Å), and is 8.6 Å thick, with its lowest 56% of atoms held and Si outermost. In rev-vdW-DF2 it had the lowest surface energy, by only 0.1%, of 34 endings of 9 low-index faces that aren't polar, each in its smallest cell, at chemical potentials midway between those of the film's equilibria with its two neighbouring solids. In rev-vdW-DF2's tests of this slab with Cl, CO and an adatom, a finer k-mesh than the energies' moved an energy of adsorption by up to 0.010 eV (0.7%), a wider cell (where the site was the same) by 0.01 eV (0.8%), and more held layers by 0.04 eV (3.3%), where the percentages are of those energies' mean size. By rev-vdW-DF2's static energies this ending would take up more Si even at the film's Si-poor limit, so a lone fragment here binds to a face that would probably be partly covered. The solid TiSi2 of a cycle's reactions is the usual form, against which this one's static energy is -0.015 eV an atom in rev-vdW-DF2. The film is taken to be this form of the crystal, though it may grow in another, or be amorphous.", "method": "Plane-wave PAW DFT in our DFT code. rev-vdW-DF2 made the structures and vibrations, from starts that learned potentials proposed, and r²SCAN+rVV10, optB88-vdW and RPBE are single points on those structures. optB88-vdW is close kin to rev-vdW-DF2, so their agreement shows little, and RPBE has no dispersion, so it binds large fragments too weakly. A star marks what is adsorbed. Each fragment is alone in its cell on a clean face, where a film that grows is crowded and rough. Energies are electronic, with no zero-point energy unless they say so. The slab is Ti30Si60, with its lowest 50 atoms held, in a cell of 1.36 nm² by 25 Å, with a dipole correction. Its k-mesh is 2×2 shifted for structures and 3×3 for energies, which are extrapolated from a Gaussian smearing of 0.2 eV. Each energy had a search for lower electronic states. rev-vdW-DF2's also tested for a magnet, and the other methods have spin only where it found one. Wavenumbers are with the slab held still, so by the reduced mass the stretch of a bond to one of its atoms is too low, by up to about half where that atom is much the lighter. Reactants and products are each at their lowest found, and apart, from runs that aren't among those timed here. Atoms count as bonded within 1.22 times the sum of their covalent radii plus 0.1 Å, and hollows of different stacking aren't told apart.", "search": "The learned potential PET-MAD began 18 scans and 40 guesses with the bonds half made, and refined the lowest, which it also tried at 24 other places. Another learned potential climbed from 32 copies of the lowest tops. DFT tried 2 of the lowest paths, and a lower one may exist. Moves between sites and conformers are taken to be faster than the step. One calculator jumped between all these structures, which is the likely cause of any warning on its trajectory's energy.", "known_errors": ["Against 15 barriers of small molecules on Ru, Rh, Ir and NiAl, derived from measurements (three are those of functionals that match molecular beams, one of them RPBE), the mean absolute error was 0.41 eV (46% of the mean size) in rev-vdW-DF2, 0.50 (55%) in r²SCAN+rVV10, 0.35 (39%) in optB88-vdW and 0.16 (18%) in RPBE. On average rev-vdW-DF2 put the 7 from the gas 0.56 eV (77%) too low, the 5 splittings on the surface 0.29 eV (31%) too low and the 3 recombinations 0.28 eV (22%) too high. In rev-vdW-DF2, 29 differences between them of over 0.2 eV (0.87 on average) were 58% off, and 86% had the right sign. So rev-vdW-DF2 missed our pass mark (0.2 eV and 25%, with differences under 50% off and 85% right in sign). RPBE met it. Trends between faces are barely tested. No measured case had a halogen, a precursor or a large ligand, or was on Mo or a silicide.", "In all 26 whole reactions that were checked against tabulated enthalpies (of metal halides, carbonyls and RuO₄), all four methods put the way from the gaseous precursor to the film too far uphill, by a mean 1.6 to 1.9 eV a molecule (47% to 57% of the mean size). Their spread doesn't show this error, and how it's shared among the steps is unknown.", "A random 162 steps were searched again on PET-MAD alone, about three times as hard and from another seed. In rev-vdW-DF2 its top was over 0.1 eV lower (about 14% of a typical barrier) in 24, and that much higher in 11. Only 10 of the lower ones were converged saddles that lead to the products, and those were at most 0.5 eV lower.", "As a test of the program alone, VASP made r²SCAN+rVV10 single points on the same structures for 1099 steps of smaller fragments without spin. Its barriers differed from our DFT code's by a mean 0.004 eV (0.6% of their mean size), and by at most 0.03."], "outcome": "The top is a saddle that was converged on DFT's forces, with a negative curvature along its mode. DFT relaxations from its two sides gave the structures before and after it. Those could stop at 0.05 eV/Å, so either may be a shelf and no true minimum.", "top_above_the_reactants_eV": {"rev-vdW-DF2": 0.14, "r²SCAN+rVV10": 0.23, "optB88-vdW": 0.23, "RPBE": 0.32, "range": "0.18 eV, 78% of their mean size (0.09 eV without RPBE)"}, "reaction_energy_eV": {"rev-vdW-DF2": -0.5, "r²SCAN+rVV10": -0.47, "optB88-vdW": -0.35, "RPBE": -0.12, "range": "0.38 eV, 106% of their mean size (0.15 eV without RPBE)", "signs": "agree"}, "rates": {"about": "By transition-state theory, at kT/h over the highest in free energy of the top and the two sides, with no tunnelling, diffusion or count of equivalent paths. Where two fragments meet, a constant is per site, and is to be multiplied by both coverages. The adsorbate's atoms vibrate harmonically on a rigid slab, with imaginary modes and those under 50 cm⁻¹ raised to that, which understates the entropy of what is loosely bound.", "°C": [200, 300, 400], "forward": {"rev-vdW-DF2_zero_point_change_to_the_top_eV": -0.02, "rev-vdW-DF2_prefactor_over_the_top_at_300_°C_per_s": "2.0e+12", "log10_rate_constant_per_s": {"rev-vdW-DF2": [11.0, 11.2, 11.4], "r²SCAN+rVV10": [10.1, 10.5, 10.8], "optB88-vdW": [10.1, 10.5, 10.8], "RPBE": [9.1, 9.7, 10.1], "range": [1.9, 1.5, 1.3], "range_without_RPBE": [0.9, 0.7, 0.6]}}, "backward": {"rev-vdW-DF2_zero_point_change_to_the_top_eV": -0.03, "rev-vdW-DF2_prefactor_over_the_top_at_300_°C_per_s": "1.3e+13", "log10_rate_constant_per_s": {"rev-vdW-DF2": [6.5, 7.7, 8.5], "r²SCAN+rVV10": [5.9, 7.2, 8.1], "optB88-vdW": [7.1, 8.2, 9.0], "RPBE": [8.7, 9.5, 10.1], "range": [2.8, 2.3, 2.0], "range_without_RPBE": [1.2, 1.0, 0.9]}}}, "in_rev-vdW-DF2": {"apart": {"Ti(N(CH3)2)Cl2*": "Ti to 2 Si; N to 1 Si", "TiCl2*": "Ti to 3 Si and 2 Ti; Cl to 1 Ti", "N(CH3)2*": "N to 1 Si and 1 Ti"}, "along_the_path": {"before": {"eV_against_the_top_on_the_structures_mesh": -0.1, "parting_Ti1–N6_Å": 2.29, "bonded": "Ti to 3 Si and 2 Ti; N to 1 Si; Cl to 1 Ti"}, "top": {"eV_against_the_top_on_the_structures_mesh": 0.0, "parting_Ti1–N6_Å": 2.95, "bonded": "Ti to 4 Si and 2 Ti; N to 1 Si; Cl to 1 Ti"}, "after": {"eV_against_the_top_on_the_structures_mesh": -0.19, "parting_Ti1–N6_Å": 4.01, "bonded": "Ti to 3 Si and 2 Ti; N to 1 Si; Cl to 1 Ti"}}, "at_the_top": {"bonds_to_the_slab_Å": {"Ti1–Si(s)": [2.59, 2.71, 2.81, 2.95], "Ti1–Ti(s)": [2.87, 3.08], "N6–Si(s)": [1.77], "Cl12–Ti(s)": [2.68]}, "own_bonds_Å": {"C2–N6": 1.46, "N6–C7": 1.46, "Ti1–Cl11": 2.24, "Ti1–Cl12": 2.35}, "bader_charge_e": -0.42, "bader_charges_e": {"Ti1": 1.44, "C2": 0.33, "N6": -1.4, "C7": 0.33, "Cl11": -0.58, "Cl12": -0.62}, "work_function_eV": {"clean": 4.95, "with_it": 4.88}, "d_band_centre_of_the_bonded_atoms_when_clean_eV": 1.01, "largest_move_of_a_slab_atom_Å": 0.26, "wavenumbers_cm-1": "58i 47 64 92 103 123 132 139 153 164 195 215 266 296 304 313 401 524 924 1028 1064 1111 1132 1222 1383 1405 1414 1426 1428 1447 2885 2888 2957 2963 3007 3011", "structure_Å": "Ti1 0.00 0.00 1.01; C2 2.96 1.08 2.73; H3 3.94 1.58 2.86; H4 3.12 0.11 2.23; H5 2.53 0.87 3.72; N6 2.03 1.91 1.97; C7 1.69 3.12 2.69; H8 1.25 2.87 3.67; H9 0.96 3.72 2.13; H10 2.59 3.75 2.86; Cl11 0.10 -1.08 2.97; Cl12 -1.19 1.94 1.59; Si(s) -0.32 -0.58 -1.86; Ti(s) -0.48 2.01 -0.99; Ti(s) 2.22 -0.38 -1.09; Si(s) -2.21 -0.16 -0.33; Si(s) 0.54 -2.31 -0.31; Si(s) 1.93 1.86 0.20"}}, "run_times": ["a search for a fragment's poses with the learned potential PET-MAD (102 atoms): 1,368 s on 16 vCPUs (Intel Xeon).", "a search for a step's saddles with the learned potential PET-MAD (102 atoms): 913 s on 16 vCPUs (AMD EPYC).", "rev-vdW-DF2 search for a saddle and its ends in our DFT code, with the learned potential PET-MAD choosing the steps (102 atoms): 888 s on 16 vCPUs (Intel Xeon).", "rev-vdW-DF2 relaxation of a slab in our DFT code (90 atoms): 52 s on 16 vCPUs (Intel Xeon).", "rev-vdW-DF2 single point on a slab in our DFT code, with a search for lower electronic states, 3 runs (90 to 102 atoms): 31 to 377 s each on 16 vCPUs (AMD EPYC, Intel Xeon).", "r²SCAN+rVV10 single point on a slab in our DFT code, with a search for lower electronic states, 2 runs (90 to 102 atoms): 119 to 223 s each on 16 vCPUs (AMD EPYC).", "optB88-vdW single point on a slab in our DFT code, with a search for lower electronic states, 2 runs (90 to 102 atoms): 33 to 152 s each on 16 vCPUs (AMD EPYC, Intel Xeon).", "RPBE single point on a slab in our DFT code, with a search for lower electronic states, 2 runs (90 to 102 atoms): 44 to 59 s each on 16 vCPUs (AMD EPYC, Intel Xeon).", "searches for saddles and their ends with a learned potential, and not DFT (102 atoms): 46 s on one shared H100.", "rev-vdW-DF2 force constants of an adsorbate by finite differences in our DFT code, 2 runs (102 atoms): 743 to 1,059 s each on 16 vCPUs (Intel Xeon)."]}